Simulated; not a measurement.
{"formula": "KBH4", "space_group": "R-3m", "property": "band gap", "method": {"name": "HSE06, without phonons or spin–orbit coupling, but for the values that name the coupling", "program": "dft"}, "notes": ["Coordinates of k are in the reciprocal axes of the conventional cell."], "values": {"band_gap_eV": 7.39, "gap_type": "indirect", "valence_top_at": "Γ", "conduction_bottom_at": "zone-boundary point k = (0, 0.5, 1)", "least_direct_gap_eV": 7.67, "least_direct_gap_at": "zone-boundary point k = (0, 0.5, 1)", "band_gap_with_spin_orbit_eV": 7.39}, "structure": {"cell": {"a": 4.725, "c": 22.256}, "sites": [["K", "3a", 0, 0, 0], ["K", "3b", 0, 0, 0.5], ["B", "6c", 0, 0, 0.2487], ["H", "6c", 0, 0, 0.1937], ["H", "18h", 0.1407, 0.8593, 0.2672]], "relaxed_in": "r²SCAN", "starting_structure": "a calculated one from the Alexandria database"}, "ground_state": {"method": "r²SCAN", "program": "dft", "energy_above_hull_meV_per_atom": 0, "band_gap_eV": 6.52, "magnetic_order": "none"}, "notes_on_the_results": {"notes": ["Spin–orbit coupling doesn't change the gap in r²SCAN on this structure, and so is taken not to change HSE06's."], "on_the_method": {"known_error": "In our tests on 19 crystals other than halides to which it gave over 6 eV, HSE06 missed the measured gap, mostly an edge of absorption, by 0.65 eV on average, and was usually too narrow."}}, "run_times": {"this_property": ["HSE06 single point (12 atoms, 32 k-points): 7 s on 16 vCPUs (Intel Xeon).", "r²SCAN+SOC single point with band energies (12 atoms, 64 k-points, with a search for the band edges over many further k-points): 8 s on 16 vCPUs (Intel Xeon).", "Together these used 4.0 vCPU-minutes.", "Of these, the runs added for a study of the band edges with spin–orbit coupling (methods run: r²SCAN+SOC) used 2.1 vCPU-minutes.", "A calculation may also rest on runs that weren't added for it."]}}